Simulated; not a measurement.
{"formula": "CsKSiOSe2", "space_group": "P-1", "property": "band gap", "method": {"name": "HSE06, without phonons or spin–orbit coupling, but for the values that name the coupling", "program": "dft", "known_error": "In our tests on 150 semiconductors to which it gave 1 to 4 eV, HSE06 missed the measured gap by 0.3 eV on average, and was up to about 1 eV too narrow in ionic ones."}, "notes": ["Coordinates of k are in the reciprocal axes of the conventional cell."], "caution": "The crystal's structure or ground state is in some doubt; see the notes after the results.", "values": {"band_gap_eV": 3.68, "gap_type": "indirect", "valence_top_at": "zone-boundary point k = (0, 0.5, 0)", "conduction_bottom_at": "Γ", "least_direct_gap_eV": 4.02, "least_direct_gap_at": "Γ", "band_gap_with_spin_orbit_eV": 3.66}, "structure": {"cell": {"a": 7.274, "b": 6.902, "c": 7.382, "alpha": 79.94, "beta": 77.35, "gamma": 76.98}, "sites": [["Cs", "2i", 0.1256, 0.1901, 0.1657], ["K", "2i", 0.3414, 0.6078, 0.3234], ["Si", "2i", 0.3725, 0.0125, 0.6399], ["O", "2i", 0.4062, 0.9257, 0.4301], ["Se", "2i", 0.1407, 0.2822, 0.6591], ["Se", "2i", 0.3673, 0.7673, 0.8765]], "relaxed_in": "r²SCAN+rVV10", "starting_structure": "a calculated one from the Open Quantum Materials Database"}, "ground_state": {"method": "r²SCAN+rVV10", "program": "dft", "energy_above_hull_meV_per_atom": 42, "band_gap_eV": 3.14, "magnetic_order": "none"}, "notes_on_the_results": {"notes": ["The gap with spin–orbit coupling is HSE06's, less the 0.02 eV that the coupling takes from the gap in r²SCAN on this structure.", "The remaining notes are on the crystal's structure and ground state.", "The crystal's relaxation moved far from the starting structure."]}, "run_times": {"this_property": ["HSE06 single point with band energies (12 atoms, 3×3×3 k-mesh, bands at 8 k-points): 47 s on 16 vCPUs (Intel Xeon).", "r²SCAN single point (12 atoms, 36 k-points): 21 s on 4 vCPUs (Intel Xeon).", "r²SCAN single point (12 atoms, 140 k-points): 18 s on 16 vCPUs (Intel Xeon).", "r²SCAN single point with band energies (12 atoms, 36 k-points, bands at 131 k-points): 25 s on 16 vCPUs (Intel Xeon).", "r²SCAN single point with band energies, 2 runs (12 atoms, 36 k-points): 25 s (bands at 15 k-points) and 29 s (bands at 29 k-points) on 4 vCPUs (Intel Xeon).", "r²SCAN+SOC single point with band energies (12 atoms, 36 k-points, with a search for the band edges over many further k-points): 32 s on 16 vCPUs (Intel Xeon).", "Together these used 38 vCPU-minutes.", "Of these, the runs added for a study of the band edges with spin–orbit coupling (methods run: r²SCAN, r²SCAN+SOC) used 25 vCPU-minutes.", "A calculation may also rest on runs that weren't added for it."]}}